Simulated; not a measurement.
{"formula": "CsRuS2", "space_group": "C2/m", "property": "Bader charges", "method": {"name": "r²SCAN+rVV10, with Bader's analysis of the density", "program": "our DFT code", "known_error": "In our tests on over 100 crystals, our DFT code's and VASP's mean charges of an element differed by 0.01 e in the median, and by about 0.3 e at most, in perchlorates, where our DFT code's match a calculation with all the electrons."}, "notes": ["A Bader charge is not an oxidation state: in a salt it's usually smaller, and in an alloy it also counts how the atoms share the space.", "Our own script averages the atoms' charges, and gives any maximum of the density on a bond between two like atoms of a non-metal or metalloid to those atoms.", "The remaining notes are on the crystal's structure and ground state.", "r²SCAN+rVV10 can choose the wrong magnetic order, or give one to a crystal that really has none."], "caution": "The crystal's structure or ground state is in some doubt; see the notes after the results.", "structure": {"cell": {"a": 12.749, "b": 5.409, "c": 7.022, "beta": 115.51}, "sites": [["Cs", "4i", 0.1702, 0, 0.6352], ["Ru", "4g", 0, 0.2501, 0], ["S", "4i", 0.1568, 0, 0.1122], ["S", "4i", 0.4907, 0, 0.7367]], "relaxed_in": "r²SCAN+rVV10", "starting_structure": "a calculated one, made by putting other elements into a structure from the Materials Project or the Crystallography Open Database and relaxing it with the learned potential PET-OMat"}, "values": {"mean_charges_e": {"Cs": 0.8, "Ru": 0.56, "S": -0.68}, "mean_basin_volumes_Å3": {"Cs": 35.1, "Ru": 17.1, "S": 28.5}}, "ground_state": {"method": "r²SCAN+rVV10", "program": "our DFT code", "energy_above_hull_meV_per_atom": 66, "magnetic_order": "antiferromagnetic"}, "notes_on_the_results": {"notes": ["The remaining notes are on the crystal's structure and ground state.", "The crystal's relaxation began in space group C2/c with 8 atoms in the primitive cell, and didn't keep that symmetry.", "Calculated moments can open a gap as narrow as this crystal's in one that is really a metal, as r²SCAN's do in TaSe₂, though a real gap may also be wider.", "The ground state leaves out spin–orbit coupling, which is strong on Ru, and can change or remove the moments, and with them the order and any gap."]}, "run_times": {"this_property": ["Our DFT code, r²SCAN+rVV10 single point with Bader charges (16 atoms, 112 k-points, spin-polarised): 2.5 min on 16 vCPUs (Intel Xeon)."]}}